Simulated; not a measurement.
{"formula": "Pd2AgAu5", "space_group": "Pbam", "property": "band gap", "method": {"name": "HSE06, without phonons or spin–orbit coupling", "program": "dft", "known_error": "In our tests HSE06 closed several narrow gaps, of up to 0.3 eV, and an optical one of 0.75 eV. A zero can also be false where the real crystal has a lower symmetry."}, "values": {"band_gap_eV": 0.0, "band_gap_with_spin_orbit_eV": null}, "structure": {"cell": {"a": 5.752, "b": 11.528, "c": 4.05}, "sites": [["Pd", "4g", 0.2489, 0.3748, 0], ["Ag", "2b", 0, 0, 0.5], ["Au", "2d", 0, 0.5, 0.5], ["Au", "4g", 0.2498, 0.1243, 0], ["Au", "4h", -0.0003, 0.751, 0.5]], "relaxed_in": "r²SCAN", "starting_structure": "a calculated one from the Alexandria database"}, "ground_state": {"method": "r²SCAN", "program": "dft", "energy_above_hull_meV_per_atom": 3, "band_gap_eV": 0.0, "band_gap_with_spin_orbit_eV": 0.0, "magnetic_order": "none"}, "notes_on_the_results": {"notes": ["HSE06 with spin–orbit coupling wasn't run, since so plain a metal would have no gap with it either."]}, "run_times": {"this_property": ["HSE06 single point with band energies (16 atoms, 64 k-points, bands at 8 k-points): 41 s on 16 vCPUs (AMD EPYC)."]}}